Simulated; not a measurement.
{"formula": "Mg2GeO4", "space_group": "Imma", "property": "point defect", "of": {"defect": "interstitial Ge"}, "method": {"name": "r²SCAN supercell at one k-point, searched from several starting structures in PBEsol, relaxed in VASP, given its energies by single points in our DFT code, corrected for its size, and set against HSE06's band edges", "program": "VASP 6.6.1 for the supercells' structures, with our DFT code for their energies, our DFT code for the band edges and the permittivity, and pydefect 0.10.1 for the correction", "known_error": "This sort of defect wasn't checked systematically, but donors' levels deeper than 0.1 eV were 0.4 eV from measured ones on average, and anion vacancies' 0.6 eV; formation energies were 0.5 eV off for Schottky and Frenkel pairs, nearly all in halides, and a like calculation of neutral oxygen vacancies was 0.8 eV off. All those tests but the oxygen vacancies' had VASP's energies for the supercells, and not our DFT code's. The cells weren't relaxed again in our DFT code, which would usually change the energies only slightly. A capture's relaxation and emission peak are more sensitive to that."}, "notes": ["Charges from +4 to 0 were calculated, in a supercell of 84 atoms whose images lie 10.2 Å apart. There, at one mean-value k-point, away from Γ, VASP relaxed 19 defect structures with PBEsol, and then, with r²SCAN, the best at each charge that the defect held. A relaxation stops, often at its first step in the second functional, once it is predicted to gain under 4 meV more in the first or 8 meV in the second, and that gain is counted. One that runs out of steps may have up to 50 meV left. The size correction (after Kumagai and Oba) uses a static permittivity of 7.1 to 12.8 by axis.", "The remaining notes are on the crystal's structure and ground state.", "The gap in r²SCAN is typically 20 to 30% too narrow, by our tests."], "caution": "Some of these results are doubtful; see the notes after them.", "structure": {"cell": {"a": 5.891, "b": 5.871, "c": 8.355}, "sites": [["Mg", "4c", 0.25, 0.25, 0.25], ["Mg", "4e", 0, 0.25, 0.6396], ["Ge", "4a", 0, 0, 0], ["O", "8h", 0, 0.0141, 0.2208], ["O", "8i", 0.2221, 0.25, 0.0007]], "relaxed_in": "r²SCAN", "starting_structure": "a guess, made by putting other elements into another crystal's structure, and relaxing or resizing it with learned potentials"}, "values": {"host_band_gap_eV": 4.93, "stable_charges": null, "transition_levels": [{"charges": "+4/+2", "above_valence_band_eV": 3.39, "below_conduction_band_eV": 1.54}, {"charges": "+2/0", "above_valence_band_eV": null, "below_conduction_band_eV": null}], "formation_energy_with_fermi_level_at_valence_band_top_eV": {"+4": -8.23, "+3": -4.47, "+2": -1.45, "+1": null, "0": 6.7}, "formation_energy_with_fermi_level_in_mid_gap_eV": 1.63, "growth_for_these_energies": {"favours_the_defect": "most", "chemical_potentials_from_elements_at_0_K_eV": {"Ge": 0.0}, "in_equilibrium_with": ["the phases into which the crystal would decompose, in its place", "elemental Ge"]}, "opposite_growth": {"chemical_potentials_from_elements_at_0_K_eV": {"Ge": -3.46}, "in_equilibrium_with": ["the phases into which the crystal would decompose, in its place", "O₂ gas at 1000 K and 1 bar", "solid MgGeO₃ from the Materials Project", "solid Mg₁₄Ge₅O₂₄ from the Materials Project"], "adds_to_formation_energy_eV": 3.46}, "capture_of_a_carrier": {"charge_before": 2, "captures": "hole", "zero_phonon_line_eV": 3.02, "relaxation_energy_eV": 2.55, "mean_phonon_energy_meV": null, "huang_rhys_factor": null, "classical_barrier_to_nonradiative_capture_eV": null, "emission_peak_if_radiative_eV": null, "emission_width_at_300_K_eV": null}}, "ground_state": {"method": "r²SCAN", "program": "our DFT code", "energy_above_hull_meV_per_atom": 52, "magnetic_order": "none"}, "notes_on_the_results": {"notes": ["Aligned by the mean electrostatic potential, HSE06's valence-band top lies 0.87 eV below r²SCAN's, and its conduction-band bottom 0.27 eV above r²SCAN's, whose gap is 3.78 eV with the supercell's settings. Unless it is said below, a deep level stays put while those edges move, so its depth changes by that edge's shift.", "The formation energies and levels are from single points in our DFT code with r²SCAN, at the same k-point, on the structures that VASP relaxed: the perfect cell's and the defect's at charges of +4, +3, +2, +1 and 0. The elements' energies are our DFT code's too, as the chemical potentials are. The structures, the spins, the orbitals that decide which states count and the relaxation that follows a capture are VASP's. So are r²SCAN's own gap and band edges above, and the energy by which the perfect crystal traps a carrier, which therefore compares only roughly with the energies here.", "The level (+4/+2) takes more than one electron at once (negative U), and there the charge +3 lies 0.37 eV higher. A charge between +2 and 0 may be stable too.", "At a charge of +2, it has 3 O at 1.86 to 2.14 Å, and one Mg atom has moved 1.5 Å away from it. At a charge of +4, it has 6 O at 1.90 to 1.96 Å, and 2 Mg atoms have moved 1.4 Å away from it. At a charge of 0, it has 2 O at 1.84 to 2.24 Å, and one Mg atom has moved 1.2 Å away from it.", "These energies put the crystal 34 meV per atom above its competing phases of other formulas, so it is taken as level with them, which narrows the chemical potentials' range or fixes them.", "At a charge of +2 the defect can capture a hole from the valence-band top, which frees 3.02 eV. The atoms then rearrange, by 41.3 amu^½ Å in mass-weighted distance, and give 2.55 eV to phonons, so the emission peaks at 0.47 eV. Of that relaxation, 0.52 eV is the correction for the cell's size, mostly for the ions' polarisation beyond it. The motion and its forces are only those within the cell. An atom moves by 1.5 Å or more, so that distance is too long if a like site lies nearer. By the forces that set off that motion, the phonons' mean energy is 43 meV, and so the Huang–Rhys factor is 60. That makes the band 0.78 eV wide at half its height in the cold, and 0.94 eV at 300 K. The two states' parabolas cross 0.02 eV up, which is the classical barrier to capture without light. Any error in HSE06's gap passes into these energies. This capture is at the level (+3/+2), 3.02 eV above the valence-band top and 1.91 eV below the conduction-band bottom. That isn't among the levels above, since the state at a charge of +3 misses being stable by 0.37 eV where it comes nearest. In that state, with one unpaired electron and 37% of the atoms' spin on one Ge, it has 6 O at 2.04 to 2.10 Å, and 2 Mg atoms have moved 1.3 Å away from it. One pair of parabolas doesn't describe so long a move, so the phonons' energy, the Huang–Rhys factor and the barrier can't be trusted. By these energies so much of what the capture frees goes to phonons that it would hardly give light, so its peak and width are only for information. The hole is taken from its band's edge, though by this method it first traps itself in this crystal, by 0.80 eV, which would lower the zero-phonon line by as much. In our tests in GaN, this method's emission peaks were 0.15 to 0.9 eV too low.", "No run was made at a negative charge, since the search stops where PBEsol shows no level of the defect's own for more electrons, so such a state isn't ruled out.", "O₂ is taken as no richer than at 1000 K and 1 bar, and all else is at 0 K. With the Fermi level near enough to the valence-band top its energy is below zero, so it would form until it had pushed the Fermi level back.", "The size correction reaches 3.8 eV, so the energy at a charge of +4 and +3 is less sure. Each charge's spin was chosen at a k-point that splits degenerate levels, and in PBEsol unless another came close there, so a higher one may be the true one. Only its likeliest places were calculated, so a lower one may have been missed. Only the nearest neighbours are listed, so longer bonds may be left out. HSE06 often makes so wide a gap too narrow, by a few tenths of an eV or, in the widest, by over 2 eV, so levels may lie further from one edge or both than is given, and one just inside the true gap may be missed. The edges' error also passes into the formation energies of charged states, and of those with a shallow or localised carrier.", "At some charges this defect may be lower with a carrier that traps itself beside it, since such a trap wasn't sought at every charge. So the values that this is likeliest to change aren't given, and the others are for the structures that were found.", "The remaining notes are on the crystal's structure and ground state.", "The crystal lies 52 meV per atom above another structure of this formula, a measured one (COD 9010486) in space group Fd-3m."]}, "run_times": {"this_property": ["Our DFT code, r²SCAN single point (14 atoms, 72 k-points): 4 s on 4 vCPUs (AMD EPYC).", "Our DFT code, HSE06 single point with band energies (14 atoms, 48 k-points, bands at 2 k-points): 36 s on 16 vCPUs (AMD EPYC).", "Our DFT code, r²SCAN single point with band energies (14 atoms, 5×5×5 k-mesh, bands at 4 k-points): 5 s on 4 vCPUs (AMD EPYC).", "Our DFT code, r²SCAN DFPT Γ-point phonons, permittivity and Born charges with their ground state (14 atoms, 72 k-points, further k-points of its own for the field's response): 20 s on 16 vCPUs (AMD EPYC).", "pydefect, finite-size charge corrections, 20 runs: 2 s each on 4 vCPUs (Intel Xeon), summing to 40 s.", "Our DFT code, r²SCAN single point, 6 runs (1 k-point): from 14 s (85 atoms, charged cell) to 2.0 min (85 atoms, spin-polarised, charged cell) on 4 vCPUs (Intel Xeon), summing to 5.5 min.", "Its runs, timed or not, include those on the perfect crystal, and any on an element, but not those behind its hull of competing phases."]}}